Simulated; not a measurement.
{"formula": "GaAmTeO6", "space_group": "P-31c", "property": "electric field gradients and quadrupole couplings", "method": {"name": "r²SCAN", "program": "dft", "known_error": "In our tests on 74 crystals, none a known magnet or with a U, 83 quadrupole couplings lay typically 10% from the measured ones, but small ones can be far off, and in four salts with nearly degenerate d orbitals Fe's Mössbauer splittings were mostly 1.6 to 3 times too large."}, "notes": ["The gradients are for atoms at rest. Vzz is the tensor's principal value of largest size. A coupling is the size of eQVzz/h, for the isotope's tabulated quadrupole moment Q (Stone, IAEA, INDC(NDS)-0833, 2021).", "Spin–orbit coupling is left out, which can move the gradients at and beside Am and Te. In our tests it moved some heavy elements' by next to nothing, and Bi's in Bi₂Se₃ by over half.", "The gradients are those of the magnetic state, whose order, uneven filling of the orbitals or slight distortion can give a site a gradient or an asymmetry that the structure's symmetry forbids. Where it makes a site's atoms differ, the largest is given. An NQR line leaves out the hyperfine field of that order, which would split it.", "The remaining notes are on the crystal's structure and ground state.", "Nearly all the compounds of Am from which the hull is built are copies of like elements' compounds, so a missing competing phase is likelier than usual.", "A partly filled 5f shell has several states in r²SCAN, and a calculation can end in one that is up to 0.1 eV per atom above the lowest, with another gap and another ranking of the magnetic orders. In our tests against measurement, r²SCAN bound trivalent americium too weakly, by about 0.8 eV for each Am atom, and tetravalent by 0.4. So it can make americium divalent where it really isn't.", "The ground state's moments on americium are the spins alone, without the orbital moments that spin–orbit coupling brings. In trivalent americium, the usual kind, the orbital moment cancels the spin, so americium may really have no moment.", "r²SCAN puts the filled 5f levels of americium too high and the empty ones too low, so the real gap may be much wider than r²SCAN's, as it was by 1.5 to 2 eV in our tests of three dioxides.", "With spin–orbit coupling a gap in r²SCAN is usually too narrow, so it needn't be nearer the real one than the gap without.", "r²SCAN can choose the wrong magnetic order, or give one to a crystal that really has none."], "caution": "Some of these results are doubtful; see the notes after them.", "structure": {"cell": {"a": 5.135, "c": 10.201}, "sites": [["Ga", "2c", "1/3", "2/3", 0.25], ["Am", "2b", 0, 0, 0], ["Te", "2d", "2/3", "1/3", 0.25], ["O", "12i", 0.008, 0.3724, 0.6438]], "relaxed_in": "r²SCAN", "starting_structure": "a guess, made by putting other elements into another crystal's structure, with its cell estimated from like compounds, by learned potentials and a fit to DFT's volumes"}, "values": {"sites": {"Ga": {"Vzz_1e21_V_per_m2": 1.75, "asymmetry": 0.19, "Vzz_axis": "at 65° to its shortest bond (to O)", "isotope": "69Ga", "quadrupole_coupling_size_MHz": 7.25, "highest_NQR_line_MHz": 3.65}, "Am": {"Vzz_1e21_V_per_m2": null}, "Te": {"Vzz_1e21_V_per_m2": 2.16, "asymmetry": 0.21}, "O": {"Vzz_1e21_V_per_m2": 9.84, "asymmetry": 0.72, "isotope": "17O", "quadrupole_coupling_size_MHz": 6.09, "highest_NQR_line_MHz": 1.69}}}, "ground_state": {"method": "r²SCAN", "program": "dft", "energy_above_hull_meV_per_atom": 0, "magnetic_order": "ferromagnetic", "kind_of_order_is_decided_in_this_method": false}, "notes_on_the_results": {"notes": ["In 10²¹ V/m², Vzz comes out as −20.2 (asymmetry 0.86) at Am. That isn't given as a value, since the f shell may be partly filled, and this calculation can't be relied on for which of its orbitals are filled.", "By Löwdin's projections, Ga's p orbital along the axis of Vzz holds 0.42 electrons, and the two across it 0.44 each on average. These counts move charge from anions to cations, so they compare only between sites with like neighbours, and to about 0.03 electron. In our tests an imbalance of under 0.2 electron followed the gradient poorly.", "Where the asymmetry is near 1, Vzz's sign and axis say little.", "The remaining notes are on the crystal's structure and ground state.", "The magnetic order is undecided, since the lowest states are too close to rank with confidence.", "A distortion to a lower symmetry strains the crystal by up to 1.0% and shifts atoms by up to 0.02 Å, which is averaged out in the structure that is given."]}, "run_times": {"this_property": ["r²SCAN single point with electric field gradients (18 atoms, 180 k-points, spin-polarised): 65 s on 16 vCPUs (Intel Xeon).", "r²SCAN single point (18 atoms, 180 k-points, spin-polarised): 67 s on 16 vCPUs (Intel Xeon).", "Together these used 35 vCPU-minutes."]}}